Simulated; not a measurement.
{"formula": "Mn5SnO12", "space_group": "C2/m", "property": "electric field gradients and quadrupole couplings", "method": {"name": "r²SCAN+U+rVV10 (U = 1.7 eV on Mn)", "program": "dft", "known_error": "In our tests on 74 crystals, none a known magnet or with a U, 83 quadrupole couplings lay typically 10% from the measured ones, but small ones can be far off, and in four salts with nearly degenerate d orbitals Fe's Mössbauer splittings were mostly 1.6 to 3 times too large."}, "notes": ["The gradients are for atoms at rest. Vzz is the tensor's principal value of largest size. A coupling is the size of eQVzz/h, for the isotope's tabulated quadrupole moment Q (Stone, IAEA, INDC(NDS)-0833, 2021). A site's number counts its element's sites in the structure's order.", "Spin–orbit coupling is left out, which can move the gradients at and beside Sn. In our tests it moved some heavy elements' by next to nothing, and Bi's in Bi₂Se₃ by over half.", "The gradients are those of the magnetic state, whose order, uneven filling of the orbitals or slight distortion can give a site a gradient or an asymmetry that the structure's symmetry forbids. Where it makes a site's atoms differ, the largest is given. An NQR line leaves out the hyperfine field of that order, which would split it.", "The remaining notes are on the crystal's structure and ground state.", "In our tests on oxides, the gap in r²SCAN with a U missed measured ones by 0.5 eV on average, and was about as often too wide as too narrow.", "r²SCAN+U+rVV10 can choose the wrong magnetic order, or give one to a crystal that really has none."], "structure": {"cell": {"a": 5.066, "b": 8.775, "c": 8.939, "beta": 100.89}, "sites": [["Mn", "2a", 0, 0, 0], ["Mn", "4g", 0, 0.3331, 0], ["Mn", "4h", 0, 0.1667, 0.5], ["Sn", "2d", 0, 0.5, 0.5], ["O", "4i", 0.1824, 0, 0.6121], ["O", "4i", 0.3687, 0, 0.1058], ["O", "8j", 0.1319, 0.1666, 0.8955], ["O", "8j", 0.2149, 0.3225, 0.6121]], "relaxed_in": "r²SCAN+U+rVV10 (U = 1.7 eV on Mn)", "starting_structure": "a calculated one from the Alexandria database"}, "values": {"sites": {"Mn1": {"Vzz_1e21_V_per_m2": 2.38, "asymmetry": 0.17, "Vzz_axis": "at 64° to its shortest bond (to O)", "isotope": "55Mn", "quadrupole_coupling_size_MHz": 19.0, "highest_NQR_line_MHz": 5.67}, "Mn2": {"Vzz_1e21_V_per_m2": 2.37, "asymmetry": 0.09, "Vzz_axis": "at 61° to its shortest bond (to O)", "isotope": "55Mn", "quadrupole_coupling_size_MHz": 18.9, "highest_NQR_line_MHz": 5.65}, "Mn3": {"Vzz_1e21_V_per_m2": 1.38, "asymmetry": 0.0, "Vzz_axis": "at 59° to its shortest bond (to O)", "isotope": "55Mn", "quadrupole_coupling_size_MHz": 11.0, "highest_NQR_line_MHz": 3.3}, "Sn": {"Vzz_1e21_V_per_m2": 11.8, "asymmetry": 0.0}, "O1": {"Vzz_1e21_V_per_m2": -3.95, "asymmetry": 0.52, "isotope": "17O", "quadrupole_coupling_size_MHz": 2.45, "highest_NQR_line_MHz": 0.7}, "O2": {"Vzz_1e21_V_per_m2": -3.85, "asymmetry": 0.03, "isotope": "17O", "quadrupole_coupling_size_MHz": 2.38, "highest_NQR_line_MHz": 0.714}, "O3": {"Vzz_1e21_V_per_m2": -4.13, "asymmetry": 0.03, "isotope": "17O", "quadrupole_coupling_size_MHz": 2.56, "highest_NQR_line_MHz": 0.767}, "O4": {"Vzz_1e21_V_per_m2": -3.95, "asymmetry": 0.52, "isotope": "17O", "quadrupole_coupling_size_MHz": 2.45, "highest_NQR_line_MHz": 0.7}}}, "ground_state": {"method": "r²SCAN+U+rVV10", "program": "dft", "energy_above_hull_meV_per_atom": 140, "magnetic_order": "ferromagnetic"}, "notes_on_the_results": {"notes": ["By Löwdin's projections, Mn1's d orbitals hold 4.95 electrons, and dxy + dx²−y² − (dxz + dyz)/2 − dz² is −0.04, with z along the axis of Vzz; Mn2's d orbitals hold 4.95 electrons, and dxy + dx²−y² − (dxz + dyz)/2 − dz² is −0.04, with z along the axis of Vzz; Mn3's d orbitals hold 4.97 electrons, and dxy + dx²−y² − (dxz + dyz)/2 − dz² is −0.02, with z along the axis of Vzz. These counts move charge from anions to cations, so they compare only between sites with like neighbours, and to about 0.03 electron. A positive imbalance makes Vzz more positive, but uneven p orbitals, which aren't counted, often outweigh it."]}, "run_times": {"this_property": ["r²SCAN+U+rVV10 single point with electric field gradients (18 atoms, 240 k-points, spin-polarised): 36 s on 16 vCPUs (AMD EPYC).", "r²SCAN+U+rVV10 single point (18 atoms, 240 k-points, spin-polarised): 46 s on 16 vCPUs (AMD EPYC).", "Together these used 22 vCPU-minutes."]}}